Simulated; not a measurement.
{"formula": "Sr3SeO6", "space_group": "R-3", "property": "Bader charges", "method": {"name": "r²SCAN, with Bader's analysis of the density", "program": "our DFT code", "known_error": "In our tests on over 100 crystals, our DFT code's and VASP's mean charges of an element differed by 0.01 e in the median, and by about 0.3 e at most, in perchlorates, where our DFT code's match a calculation with all the electrons."}, "notes": ["Sites are numbered by element in the order of the structure's list, and are given only where an element's atoms differ by 0.05 e or more.", "A Bader charge is not an oxidation state: in a salt it's usually smaller, and in an alloy it also counts how the atoms share the space.", "Our own script averages the atoms' charges, and gives any maximum of the density on a bond between two like atoms of a non-metal or metalloid to those atoms.", "The remaining notes are on the crystal's structure and ground state.", "The crystal lies 30 meV per atom above another structure of this formula, one built by analogy with a form of Sr₃WO₆, in space group Cc.", "The gap in r²SCAN is typically 20 to 30% too narrow, by our tests."], "values": {"mean_charges_e": {"Sr": 1.61, "Se": 2.91, "O": -1.29}, "charges_of_unlike_sites_e": {"Sr1": 1.58, "Sr2": 1.63}, "mean_basin_volumes_Å3": {"Sr": 16.4, "Se": 6.2, "O": 13.8}}, "structure": {"cell": {"a": 5.89, "c": 13.82}, "sites": [["Sr", "3a", 0, 0, 0], ["Sr", "6c", 0, 0, 0.2571], ["Se", "3b", 0, 0, 0.5], ["O", "18f", 0.0551, 0.4578, 0.2422]], "relaxed_in": "r²SCAN", "starting_structure": "a calculated one, made by putting other elements into a structure from the Materials Project or the Crystallography Open Database and relaxing it with the learned potential PET-OMat"}, "ground_state": {"method": "r²SCAN", "program": "our DFT code", "energy_above_hull_meV_per_atom": 30, "magnetic_order": "none"}, "run_times": {"this_property": ["Our DFT code, r²SCAN single point with Bader charges (10 atoms, 7×7×7 k-mesh): 13 s on 4 vCPUs (AMD EPYC)."]}}